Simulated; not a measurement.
{"formula": "C9H12N2O5", "space_group": "C2", "property": "relaxed structure and formation energy", "method": {"name": "r²SCAN+rVV10", "program": "dft", "known_error": "On molecular and organic crystals with hydrogen in our tests, none with a Hubbard U, it put 14 formation energies 0.1 eV per atom below their measured enthalpies, and made volumes 5% too small, on average. Its competing phases and elements may have used any of our builds. Put on one zero, their energies agreed within 0.13 meV per atom in nine of ten, but about one magnetic run in fifty ended in another state."}, "notes": ["The hull is built from a list of measured and predicted phases of these elements, in the same method. Most of those were relaxed by a learned potential and then loosely by DFT, which in a few left the potential's cell as it was.", "The formation energy leaves out zero-point energy, which matters with so much hydrogen, and in our tests those of compounds rich in N–H bonds lay 0.06 to 0.19 eV per atom below their measured enthalpies.", "The cohesive energy is relative to free atoms, and not to free molecules.", "An organic compound can lie far above the hull and still keep, since its bonds change only over high barriers.", "The groups are judged by their atoms' distances, and leave out bonds to metals.", "A label such as C1 counts that element's sites, in the structure's order.", "The formation energy is relative to graphite, H₂ molecules, O₂ molecules and N₂ molecules.", "Our list of phases has no other structure of this formula, so none was compared.", "In a crystal of molecules, the gap in r²SCAN+rVV10 was typically 35 to 45% narrower than by G₀W₀ in our tests."], "values": {"formation_energy_eV_per_atom": -0.421, "energy_above_hull_meV_per_atom": 212, "cohesive_energy_eV_per_atom": 4.75, "band_gap_eV": 2.97, "gap_is_direct": false, "least_direct_gap_eV": 2.99, "density_g_per_cm3": 1.59, "volume_Å3_per_atom": 8.49, "magnetic_order": "none", "covalent_groups_of_non_metals_per_formula_unit": {"C4HO4": 1, "C5H11N2O": 1}, "dimensions_of_bonding": 0, "is_polar": true, "nearest_neighbours_Å": {"H–N": 1.02, "H–O": 1.04, "C–H": 1.09, "C–O": 1.23}, "neighbours": {"C1, C2, C3 and C4": "1 O at 1.23 to 1.29 Å and 2 C at 1.45 to 1.48 Å", "C5": "2 H at 1.09 Å (109° apart), 1 N at 1.51 Å and 1 C at 1.52 Å (N–C–C 104°)", "C6": "1 H at 1.09 Å, 1 N at 1.51 Å and 2 C at 1.52 and 1.54 Å", "C7 and C8": "2 H at 1.09 Å (108 to 109° apart) and 2 C at 1.52 to 1.54 Å (C–C–C 102 to 104°)", "C9": "1 O at 1.24 Å, 1 N at 1.33 Å (O–C–N 126°) and 1 C at 1.52 Å", "H1": "1 O at 1.04 Å, facing 1 O at 1.46 Å (O–H···O 178°)", "H2, H4, H9 and H12": "1 N at 1.02 to 1.04 Å, facing 1 O at 1.77 to 1.99 Å (N–H···O 136 to 163°)", "H3, H5, H6, H7, H8, H10 and H11": "1 C at 1.09 Å", "O1": "1 H at 1.04 Å and 1 C at 1.29 Å", "O2, O3, O4 and O5": "1 C at 1.23 to 1.25 Å", "N1": "2 H at 1.03 and 1.04 Å (108° apart) and 2 C at 1.51 Å (C–N–C 109°)", "N2": "2 H at 1.02 Å (117° apart) and 1 C at 1.33 Å"}, "lowest_mixture_of_other_formulas": [{"formula": "(NH4)2CO3·H2O", "space_group": "Pnma", "share_of_atoms": 0.607, "formation_energy_eV_per_atom": -0.855, "structure_is_from": "OQMD"}, {"formula": "C", "share_of_atoms": 0.286}, {"formula": "H2O", "space_group": "R-3", "share_of_atoms": 0.107, "formation_energy_eV_per_atom": -1.067, "structure_is_from": "the Materials Project"}], "energy_above_that_mixture_meV_per_atom": 212}, "structure": {"cell": {"a": 25.761, "b": 5.898, "c": 6.371, "beta": 100.89}, "sites": [["C", "4c", 0, 0, 0.2563], ["C", "4c", 0.0217, 0.2256, 0.788], ["C", "4c", 0.0529, 0.9083, 0.8387], ["C", "4c", 0.0731, 0.1402, 0.8882], ["C", "4c", 0.1202, 0.4272, 0.4899], ["C", "4c", 0.1522, 0.755, 0.3144], ["C", "4c", 0.1742, 0.4959, 0.6117], ["C", "4c", 0.1771, 0.7466, 0.5533], ["C", "4c", 0.1936, 0.7214, 0.1763], ["H", "4c", 0.0297, 0.5483, 0.8023], ["H", "4c", 0.0761, 0.6314, 0.2548], ["H", "4c", 0.0892, 0.4827, 0.573], ["H", "4c", 0.1174, 0.4579, 0.1575], ["H", "4c", 0.1147, 0.248, 0.4505], ["H", "4c", 0.1299, 0.9099, 0.2702], ["H", "4c", 0.1527, 0.8469, 0.6421], ["H", "4c", 0.1774, 0.4688, 0.7828], ["H", "4c", 0.1792, 0.0424, 0.0625], ["H", "4c", 0.2052, 0.3999, 0.5562], ["H", "4c", 0.217, 0.8162, 0.5862], ["H", "4c", 0.2342, 0.9149, 0.9902], ["O", "4c", -0.0008, 0.4251, 0.2455], ["O", "4c", 0.0436, 0.9174, 0.3315], ["O", "4c", 0.0715, 0.714, 0.8708], ["O", "4c", 0.1155, 0.2237, 0.9831], ["O", "4c", 0.2159, 0.536, 0.173], ["N", "4c", 0.1133, 0.5617, 0.2854], ["N", "4c", 0.2046, 0.9085, 0.0759]], "relaxed_in": "r²SCAN+rVV10", "before_relaxation": {"source": "a measured one from the Crystallography Open Database", "space_group": "C2", "cell": {"a": 25.904, "b": 5.978, "c": 6.581, "beta": 100.72}, "sites": [["C", "4c", 0.0009, 0, 0.2582], ["C", "4c", 0.0209, 0.2204, 0.7861], ["C", "4c", 0.0511, 0.9074, 0.837], ["C", "4c", 0.0711, 0.1364, 0.8849], ["C", "4c", 0.123, 0.4244, 0.4768], ["C", "4c", 0.1517, 0.7502, 0.3044], ["C", "4c", 0.1732, 0.511, 0.5987], ["C", "4c", 0.1754, 0.7495, 0.5347], ["C", "4c", 0.1934, 0.7203, 0.1714], ["H", "4c", 0.0215, 0.5132, 0.8001], ["H", "4c", 0.0812, 0.606, 0.2507], ["H", "4c", 0.0943, 0.4477, 0.5505], ["H", "4c", 0.1202, 0.4687, 0.1751], ["H", "4c", 0.1257, 0.2659, 0.449], ["H", "4c", 0.1323, 0.8896, 0.2673], ["H", "4c", 0.1552, 0.8436, 0.6109], ["H", "4c", 0.1733, 0.4999, 0.7459], ["H", "4c", 0.1858, 0.0246, 0.0833], ["H", "4c", 0.2029, 0.428, 0.5671], ["H", "4c", 0.2114, 0.8028, 0.5583], ["H", "4c", 0.2276, 0.904, 0.9998], ["O", "4c", 0, 0.4176, 0.2484], ["O", "4c", 0.0441, 0.9197, 0.3353], ["O", "4c", 0.0691, 0.7164, 0.8707], ["O", "4c", 0.1135, 0.2188, 0.9779], ["O", "4c", 0.2159, 0.5406, 0.1686], ["N", "4c", 0.1146, 0.5562, 0.2801], ["N", "4c", 0.2034, 0.9046, 0.0733]]}}, "measured": ["Measured at 294 K: a = 25.904 Å, b = 5.978 Å, c = 6.581 Å and β = 100.72° (Acta Crystallographica E, 2006; COD 2208111). The relaxed volume is 5.1% smaller. In the measured cell, the relaxed fractional coordinates put every atom but H within 0.13 Å of its measured place, and every H within 0.32 Å. A measured place of H is often rough, above all where it was found with X-rays, which hardly see H and put it too near the atom that it is bonded to."], "notes_on_the_results": {"notes": ["DFT reaches this structure both by itself and after a learned potential has taken the relaxation's first steps. No distortion of lower symmetry was looked for, except any that an order of spins or orbitals brings, so the crystal may be unstable against one.", "Its volume ends 5% smaller than in the measured structure from which it began. The calculation leaves out thermal and zero-point expansion.", "The strongest bonds, judged by their lengths, form separate C₅H₁₁ON₂ and C₄HO₄ groups, and the shortest contact between those is H–O at 1.46 Å. That joins two of one kind of part, and not parts of different kinds. Between atoms other than H it is O–O at 2.50 Å.", "No moments survive from a start with parallel spins.", "The band gap is indirect, from the zone-boundary point k = (0.5, 0.5, −0.5) to the zone-boundary point k = (0.5, 0.5, 0). The least direct gap lies at a point near k = (0.5, 0.5, −0.17). Here k is in the reciprocal axes of the conventional cell."]}, "run_times": {"relaxation_and_ground_state": ["The learned potential PET-MAD, first guess at the structure, which DFT may not use (56 atoms): 55 s on 4 vCPUs (AMD EPYC).", "r²SCAN+rVV10 single point, 2 runs (56 atoms, 25 k-points, spin-polarised): 17 to 19 s each on 16 vCPUs (Intel Xeon).", "r²SCAN+rVV10 relaxation, 3 runs (56 atoms): from 23 s (15 k-points, 12 steps) to 35 s (100 k-points, 2 steps) on 16 vCPUs (Intel Xeon), summing to 89 s.", "r²SCAN+rVV10 single point with band energies, 2 runs (56 atoms, 25 k-points): 25 s (bands at 37 k-points) and 44 s (bands at 58 k-points) on 16 vCPUs (Intel Xeon).", "Together these used 55 vCPU-minutes."]}}